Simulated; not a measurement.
{"formula": "Co3PtN", "space_group": "Pm-3m", "property": "orbital make-up of the electronic states", "method": {"name": "r²SCAN, with Löwdin's projections of the states", "program": "our DFT code", "known_error": "In our tests on 61 crystals, our DFT code and VASP agreed within 0.05 eV on a centre and 1 point on a share nine times in ten, but another choice of orbitals often changes a share by 10 to 60% of itself, and typically moves a centre by 0.1 eV, or by 0.3 for an early metal's d and 0.7 for a metal's p."}, "notes": ["Our DFT code projects the states on free atoms' orbitals, made orthogonal by Löwdin's method, and our own script averages over energy, so counts and shares are approximate.", "A shell's centre is the mean energy of the middle 80% of its filled states, over all its element's atoms, and its marks are the means around their 10% and 90% points. Its count includes its share of the bonds, so a formally empty shell has one too.", "What a shell has below the lowest energy that is counted, as in the 2s bands of N, O and F, is left out, so its count can be short.", "Energies are from the Fermi level, and states are counted down to −12 eV. A shell may have gaps between its marks, so its centre is a mean and needn't be a level. Weight in a distant band can pull a mark far out, and the centre too.", "Densities of states are of both spins, and are converged to about 5%, except beside narrow peaks and in dips. Those at the Fermi level are averaged over about 0.1 eV, so beside a steep edge they take in its tail.", "The rest of the states lies in shells that aren't named, such as most elements' outer s, or in no orbital, as between the atoms. Most metals' empty p shells aren't projected on, so their neighbours' counts and shares take in part of that weight.", "These states are calculated without spin–orbit coupling, which would split Pt 5d.", "The remaining notes are on the crystal's structure and ground state.", "r²SCAN can give a metal moments that are too large, or that the real one lacks, and can choose the wrong order."], "structure": {"cell": {"a": 3.791}, "sites": [["Co", "3c", 0, 0.5, 0.5], ["Pt", "1a", 0, 0, 0], ["N", "1b", 0.5, 0.5, 0.5]], "relaxed_in": "r²SCAN", "starting_structure": "a calculated one from the Open Quantum Materials Database"}, "values": {"filled_shells": {"Co 3d": {"electrons_per_atom": 7.6, "centre_eV": -2.78, "lower_mark_eV": -5.6, "upper_mark_eV": -0.8}, "Pt 5d": {"electrons_per_atom": 9.2, "centre_eV": -3.23, "lower_mark_eV": -5.1, "upper_mark_eV": -1.1}, "N 2p": {"electrons_per_atom": 4.3, "centre_eV": -6.88, "lower_mark_eV": -8.6, "upper_mark_eV": -2.6}}, "states_at_the_fermi_level_per_eV_per_atom": 0.86, "mean_states_per_eV_per_atom_in_ranges_from_the_fermi_level": {"−1.5 to 0 eV": 1.0, "−0.3 to 0 eV": 0.71, "0 to 0.3 eV": 0.71, "0 to 1.5 eV": 0.81}, "shares_at_the_fermi_level_percent": {"Co 3d": 80, "Pt 5d": 13, "N 2p": 3, "the rest": 3}, "states_at_the_fermi_level_per_eV_per_atom_of_its_element": {"Co 3d": 1.14, "Pt 5d": 0.56, "N 2p": 0.14}}, "ground_state": {"method": "r²SCAN", "program": "our DFT code", "energy_above_hull_meV_per_atom": 58, "magnetic_order": "ferromagnetic"}, "notes_on_the_results": {"notes": ["Within 1.5 eV of the Fermi level the density of states, per eV and atom and averaged over about 0.1 eV, is highest (1.88) at the lower end of that range. Within 1.5 eV of the Fermi level it is lowest (0.42) at the upper end of that range."]}, "run_times": {"this_property": ["Our DFT code, r²SCAN single point with density of states (5 atoms, 9×9×9 k-mesh, 17×17×17 k-mesh for the density of states, spin-polarised): 27 s on 4 vCPUs (AMD EPYC)."]}}